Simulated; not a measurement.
{"fragment": "Al(CH3)2Cl", "formula": "AlC2H6Cl", "covered_by": "Sc*, 12 in the cell, or 10.3 a nm²", "face": "Al₃Sc(111)", "about": "Part of a network of reactions for the thermal atomic layer deposition of Al3Sc on itself. The slab was cut from the crystal at rev-vdW-DF2's lattice (a = 4.094 Å), and is 7.3 Å thick, with its lowest 50% of atoms held and Al and Sc outermost. In rev-vdW-DF2 it had the lowest surface energy of 9 endings of 5 low-index faces that aren't polar, each in its smallest cell, at chemical potentials midway between those of the film's equilibria with its two neighbouring solids. In rev-vdW-DF2's tests of this slab with Cl, CO and an adatom, a finer k-mesh than the energies' moved an energy of adsorption by up to 0.03 eV (2.3%), a wider cell (where the site was the same) by 0.04 eV (2.8%), and more held layers by 0.11 eV (7.6%), where the percentages are of those energies' mean size.", "method": "Plane-wave PAW DFT in our DFT code. rev-vdW-DF2 made the structures and vibrations, from starts that learned potentials proposed, and r²SCAN+rVV10, optB88-vdW and RPBE are single points on those structures. optB88-vdW is close kin to rev-vdW-DF2, so their agreement shows little. RPBE has no dispersion, so it binds large fragments too weakly, to the slab and to each other. A star marks what is adsorbed. Energies are electronic, with no zero-point energy unless they say so. PET-MAD ran with D3 dispersion. The slab is Al48Sc16, with its lowest 32 atoms held, in a cell of 1.16 nm² by 27.5 Å, with a dipole correction. Its k-mesh is 2×2 shifted for structures and 3×3 shifted for energies, which are extrapolated from a Gaussian smearing of 0.2 eV. Each energy had a search for lower electronic states. rev-vdW-DF2's also tested for a magnet, and the other methods have spin only where it found one. But r²SCAN+rVV10, which favours magnets, was tried with spin on this layer in any case. In a bond or a structure the slab's atoms are marked (s) and the layer's (l), and z is from the slab's highest atom under the layer alone. Atoms count as bonded within 1.22 times the sum of their covalent radii plus 0.1 Å, and hollows of different stacking aren't told apart. Wavenumbers are with the slab held still, so by the reduced mass the stretch of a bond to one of its atoms is too low, by up to about half where that atom is much the lighter. The layer is held still too, so the stretch of a heavy atom's bond to one of its light atoms can be several times too low. The layer serves as the surface. Its atoms stay near their places in the lowest arrangement found in which all touch the slab, and none of the slab's moves by over about 1.8 Å. Each energy is taken against that layer alone. Whatever the equation names is added to the whole layer. Whether such a layer would form, or last at a process's temperature, isn't tested here.", "the_layer_alone_in_rev-vdW-DF2": {"copies_by_their_bonds": {"Sc to 3 Al": 8, "Sc to 1 Sc": 4}, "contacts_of_bonding_length_between_copies": {"Sc–Sc": 36}}, "known_errors": ["Against 9 binding energies of H, O and small molecules on Ru, Rh and Ir, derived from measurements, the mean absolute error was 0.33 eV (29% of the mean size) in rev-vdW-DF2, 0.49 (43%) in r²SCAN+rVV10, 0.33 (29%) in optB88-vdW and 0.29 (25%) in RPBE. In rev-vdW-DF2, all of them were too strong. RPBE's error is mostly that of NH₃ and two alkanes, which it binds too weakly or not at all. In rev-vdW-DF2, 7 differences between them of over 0.2 eV (0.61 on average) were 25% off, and 100% had the right sign. So rev-vdW-DF2 missed our pass mark (0.2 eV and 25%, with differences under 50% off and 85% right in sign). Trends between faces are barely tested. No measured case had a halogen, a precursor or a large ligand, or was on Mo or a compound.", "In all 26 whole reactions that were checked against tabulated enthalpies (of metal halides, carbonyls and RuO₄), all four methods put the way from the gaseous precursor to the film too far uphill, by a mean 1.6 to 1.9 eV a molecule (47% to 57% of the mean size). Their spread doesn't show this error, and how it's shared among the steps is unknown.", "That check is of clean faces. Among spectators only two values were checked, water's binding among O on Ru and CO's barrier to burning among O on Rh (with 0.44 of a layer, against the measured 0.5), and the mean absolute error was 0.18 eV (20% of the mean size) in rev-vdW-DF2, 0.33 (37%) in r²SCAN+rVV10, 0.18 (21%) in optB88-vdW and 0.27 (30%) in RPBE. These are too few for a pass.", "A lower arrangement may exist. A fragment that is no step's reactant has seldom had such a start.", "Of 161 random states and tops on covered faces, a search twice as long from another seed found one lower by over 0.1 eV for 29 (18%), by 1.12 eV at most, and only a higher one for 25. It found one for 1 of the 2 that had none.", "In 14 random cases with no spin in the narrower cells, VASP's r²SCAN+rVV10 gave the saddles' heights over their two ends within 0.008 eV of this program's on average (1.0% of their mean size), and 0.04 eV at worst."], "search": "The learned potential PET-MAD relaxed 112 starts, and then 64 changes to the lowest. The starts brought the free molecule down onto the layer, and as that could bond its centre to the surface, 48 more were docked. Another learned potential relaxed the lowest again, with more starts. DFT relaxed 2 of the proposed structures.", "reaction": "Al(CH3)2Cl(g) → Al(CH3)2Cl*", "its_energy_eV": {"covered": {"rev-vdW-DF2": -3.01, "r²SCAN+rVV10": -3.26, "optB88-vdW": -3.05, "RPBE": -2.32, "range": "0.94 eV, 32% of their mean size (0.25 eV without RPBE)", "signs": "agree"}}, "in_rev-vdW-DF2": {"bonded": "Al to 4 Sc; C to 1 Sc (×2); Cl to 1 Sc", "bonds_to_the_slab_Å": {"Al1–Sc(l)": [2.72, 2.86, 2.86, 3.15], "C2–Sc(l)": [2.32], "C6–Sc(l)": [2.32], "Cl10–Sc(l)": [2.47]}, "own_bonds_Å": {"Al1–C2": 2.13, "Al1–C6": 2.13, "Al1–Cl10": 2.47}, "bader_charge_e": -1.79, "bader_charges_e": {"Al1": 0.56, "C2": -0.75, "C6": -0.75, "Cl10": -0.81}, "work_function_eV": {"the_layer_alone": 3.72, "with_it": 3.6}, "wavenumbers_cm-1": "67 93 112 143 172 177 206 249 259 289 338 351 423 456 510 576 591 618 1154 1162 1390 1400 1412 1418 2774 2775 2837 2838 3000 3004", "structure_Å": "Al1 0.00 0.00 4.67; C2 1.67 -0.82 5.70; H3 2.65 -0.27 5.65; H4 1.87 -1.92 5.63; H5 1.33 -0.66 6.73; C6 -1.67 -0.83 5.69; H7 -2.65 -0.28 5.64; H8 -1.33 -0.66 6.72; H9 -1.87 -1.92 5.63; Cl10 0.00 2.15 5.89; Sc(l) 0.00 0.28 1.97; Sc(l) -2.35 -1.12 3.49; Sc(l) 2.36 -1.11 3.50; Sc(l) 0.01 2.95 3.55"}, "notes": ["So that value says nothing of the layer's effect, and isn't given."], "doubts": ["Some of these results are doubtful; see the notes after them."], "notes_on_the_results": {"doubts": ["Al(CH3)2Cl* moves an atom of the slab or the layer by 0.91 Å, so it doesn't simply lie on the face as that was cut.", "Al(CH3)2Cl* has a moment in r²SCAN+rVV10 that differs from rev-vdW-DF2's by over 2 μB, so that energy may include the slab's own magnetism.", "Al(CH3)2Cl* had the program's warning on its electronic state: lower energy magnetic state.", "In rev-vdW-DF2 1 of 2 starts of Al(CH3)2Cl* didn't stay as they were. The lowest of those became Al(CH3)2* + Cl*, 0.30 eV below the given state, which may be short-lived.", "On PET-MAD 57 of 112 starts of Al(CH3)2Cl* broke up, so it may split as it lands. Its state is only the lowest that stayed whole.", "The layer alone has a moment in r²SCAN+rVV10 that differs from rev-vdW-DF2's by over 2 μB, so that energy may include the slab's own magnetism."]}, "run_times": ["a search for a fragment's layers with the learned potential PET-MAD (84 atoms): 1,214 s on 16 vCPUs (AMD EPYC).", "anneals by molecular dynamics, and relaxations with a learned potential, and not DFT (76 atoms): 94 s on one shared H100.", "relaxations with a learned potential, and not DFT, 2 runs (76 to 86 atoms): 1 to 10 s each on one shared H100.", "rev-vdW-DF2 relaxation of a slab in our DFT code, 7 runs (76 to 86 atoms): 85 to 738 s each on 16 vCPUs (AMD EPYC).", "rev-vdW-DF2 single point on a slab in our DFT code, with a search for lower electronic states, 4 runs (76 to 86 atoms): 24 to 715 s each on 16 vCPUs (AMD EPYC, Intel Xeon).", "a search for a fragment's poses with the learned potential PET-MAD (86 atoms): 827 s on 16 vCPUs (AMD EPYC).", "r²SCAN+rVV10 single point on a slab in our DFT code, with a search for lower electronic states, 4 runs (76 to 86 atoms): 114 to 2,993 s each on 16 vCPUs (AMD EPYC, Intel Xeon).", "optB88-vdW single point on a slab in our DFT code, with a search for lower electronic states, 2 runs (76 to 86 atoms): 48 to 85 s each on 16 vCPUs (AMD EPYC, Intel Xeon).", "RPBE single point on a slab in our DFT code, with a search for lower electronic states, 2 runs (76 to 86 atoms): 49 to 55 s each on 16 vCPUs (Intel Xeon).", "rev-vdW-DF2 force constants of an adsorbate by finite differences in our DFT code, 2 runs (86 atoms): 509 to 1,457 s each on 16 vCPUs (Intel Xeon)."]}